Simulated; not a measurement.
{"step": "SiHI* → SiH* + I*", "face": "Cu(111)", "about": "Part of a network of reactions for the thermal atomic layer deposition of Cu on itself. The slab was cut from the crystal at rev-vdW-DF2's lattice (a = 3.608 Å), and is 6.2 Å thick, with its lowest 50% of atoms held. In rev-vdW-DF2's tests of this slab with Cl, CO and an adatom, a finer k-mesh than the energies' moved an energy of adsorption by up to 0.02 eV (1.4%), a wider cell (where the site was the same) by 0.03 eV (2.2%), and more held layers by 0.04 eV (3.0%), where the percentages are of those energies' mean size.", "method": "Plane-wave PAW DFT in our DFT code. rev-vdW-DF2 made the structures and vibrations, from starts that learned potentials proposed, and r²SCAN+rVV10, optB88-vdW and RPBE are single points on those structures. optB88-vdW is close kin to rev-vdW-DF2, so their agreement shows little, and RPBE has no dispersion, so it binds large fragments too weakly. A star marks what is adsorbed. Each fragment is alone in its cell on a clean face, where a film that grows is crowded and rough. Energies are electronic, with no zero-point energy unless they say so. The slab is Cu64, with its lowest 32 atoms held, in a cell of 0.90 nm² by 22.5 Å, with a dipole correction. Its k-mesh is 2×2 shifted for structures and 4×4 shifted for energies, which are extrapolated from a Gaussian smearing of 0.2 eV. Each energy had a search for lower electronic states. rev-vdW-DF2's also tested for a magnet, and the other methods have spin only where it found one. Wavenumbers are with the slab held still, so by the reduced mass the stretch of a bond to one of its atoms is too low, by up to about half where that atom is much the lighter. Reactants and products are each at their lowest found, and apart, from runs that aren't among those timed here. Atoms count as bonded within 1.22 times the sum of their covalent radii plus 0.1 Å, and hollows of different stacking aren't told apart.", "search": "The learned potential PET-MAD began 18 scans and 40 guesses with the bonds half made, and refined the lowest, which it also tried at 24 other places. Another learned potential climbed from 32 copies of the lowest tops. DFT tried 1 of the lowest paths, and a lower one may exist. Moves between sites and conformers are taken to be faster than the step. One calculator jumped between all these structures, which is the likely cause of any warning on its trajectory's energy.", "known_errors": ["Against 15 barriers of small molecules on Ru, Rh, Ir and NiAl, derived from measurements (three are those of functionals that match molecular beams, one of them RPBE), the mean absolute error was 0.41 eV (46% of the mean size) in rev-vdW-DF2, 0.50 (55%) in r²SCAN+rVV10, 0.35 (39%) in optB88-vdW and 0.16 (18%) in RPBE. On average rev-vdW-DF2 put the 7 from the gas 0.56 eV (77%) too low, the 5 splittings on the surface 0.29 eV (31%) too low and the 3 recombinations 0.28 eV (22%) too high. In rev-vdW-DF2, 29 differences between them of over 0.2 eV (0.87 on average) were 58% off, and 86% had the right sign. So rev-vdW-DF2 missed our pass mark (0.2 eV and 25%, with differences under 50% off and 85% right in sign). RPBE met it. Trends between faces are barely tested. No measured case had a halogen, a precursor or a large ligand, or was on Mo or a silicide.", "A random 162 steps were searched again on PET-MAD alone, about three times as hard and from another seed. In rev-vdW-DF2 its top was over 0.1 eV lower (about 14% of a typical barrier) in 24, and that much higher in 11. Only 10 of the lower ones were converged saddles that lead to the products, and those were at most 0.5 eV lower.", "As a test of the program alone, VASP made r²SCAN+rVV10 single points on the same structures for 1099 steps of smaller fragments without spin. Its barriers differed from our DFT code's by a mean 0.004 eV (0.6% of their mean size), and by at most 0.03."], "outcome": "The top is a saddle that was converged on DFT's forces, with a negative curvature along its mode. DFT relaxations from its two sides gave the structures before and after it. Those could stop at 0.05 eV/Å, so either may be a shelf and no true minimum.", "top_above_the_reactants_eV": {"rev-vdW-DF2": 0.06, "r²SCAN+rVV10": 0.01, "optB88-vdW": 0.09, "RPBE": 0.23, "range": "0.22 eV, of values near zero (0.08 eV without RPBE)"}, "reaction_energy_eV": {"rev-vdW-DF2": -0.42, "r²SCAN+rVV10": -0.59, "optB88-vdW": -0.39, "RPBE": -0.33, "range": "0.26 eV, 60% of their mean size (0.20 eV without RPBE)", "signs": "agree"}, "rates": {"about": "By transition-state theory, at kT/h over the highest in free energy of the top and the two sides, with no tunnelling, diffusion or count of equivalent paths. Where two fragments meet, a constant is per site, and is to be multiplied by both coverages. The adsorbate's atoms vibrate harmonically on a rigid slab, with imaginary modes and those under 50 cm⁻¹ raised to that, which understates the entropy of what is loosely bound.", "°C": [200, 300, 400], "forward": {"rev-vdW-DF2_zero_point_change_to_the_top_eV": -0.02, "rev-vdW-DF2_prefactor_over_the_top_at_300_°C_per_s": "1.4e+12", "log10_rate_constant_per_s": {"rev-vdW-DF2": [11.8, 11.9, 11.9], "r²SCAN+rVV10": [12.3, 12.2, 12.2], "optB88-vdW": [11.5, 11.6, 11.7], "RPBE": [9.9, 10.3, 10.6], "range": [2.4, 1.9, 1.6], "range_without_RPBE": [0.8, 0.6, 0.5]}}, "backward": {"rev-vdW-DF2_zero_point_change_to_the_top_eV": -0.02, "rev-vdW-DF2_prefactor_over_the_top_at_300_°C_per_s": "2.0e+12", "log10_rate_constant_per_s": {"rev-vdW-DF2": [7.4, 8.3, 8.9], "r²SCAN+rVV10": [6.0, 7.1, 7.9], "optB88-vdW": [7.4, 8.3, 8.9], "RPBE": [6.5, 7.5, 8.2], "range": [1.4, 1.2, 1.0], "range_without_RPBE": [1.4, 1.2, 1.0]}}}, "in_rev-vdW-DF2": {"apart": {"SiHI*": "Si to 3 Cu; I to 1 Cu", "I*": "I to 3 Cu", "SiH*": "Si to 3 Cu"}, "along_the_path": {"before": {"eV_against_the_top_on_the_structures_mesh": -0.04, "parting_Si1–I3_Å": 2.94, "bonded": "Si to 3 Cu; H to 1 Cu; I to 3 Cu"}, "top": {"eV_against_the_top_on_the_structures_mesh": 0.0, "parting_Si1–I3_Å": 3.42, "bonded": "Si to 3 Cu; H to 1 Cu; I to 2 Cu"}, "after": {"eV_against_the_top_on_the_structures_mesh": -0.13, "parting_Si1–I3_Å": 4.25, "bonded": "Si to 3 Cu; H to 1 Cu; I to 3 Cu"}}, "at_the_top": {"bonds_to_the_slab_Å": {"Si1–Cu(s)": [2.3, 2.41, 2.48], "H2–Cu(s)": [1.72], "I3–Cu(s)": [2.64, 2.67]}, "own_bonds_Å": {"Si1–H2": 1.62}, "bader_charge_e": -0.12, "bader_charges_e": {"Si1": 0.65, "H2": -0.53, "I3": -0.25}, "work_function_eV": {"clean": 5.02, "with_it": 4.92}, "d_band_centre_of_the_bonded_atoms_when_clean_eV": -2.44, "largest_move_of_a_slab_atom_Å": 0.11, "wavenumbers_cm-1": "31i 50 92 109 160 248 437 875 1489", "structure_Å": "Si1 0.00 0.00 1.87; H2 -1.27 -1.01 1.75; I3 1.44 -3.06 2.33; Cu(s) -1.23 -0.96 0.04; Cu(s) 1.41 -0.90 0.04; Cu(s) 0.14 1.33 0.00; Cu(s) 0.10 -3.16 0.03; Cu(s) 2.73 -3.13 0.03"}}, "run_times": ["a search for a fragment's poses with the learned potential PET-MAD (67 atoms): 239 s on 16 vCPUs (Intel Xeon).", "a search for a step's saddles with the learned potential PET-MAD (67 atoms): 824 s on 16 vCPUs (AMD EPYC).", "rev-vdW-DF2 search for a saddle and its ends in our DFT code, with the learned potential PET-MAD choosing the steps (67 atoms): 349 s on 16 vCPUs (AMD EPYC).", "rev-vdW-DF2 relaxation of a slab in our DFT code (64 atoms): 33 s on 16 vCPUs (AMD EPYC).", "rev-vdW-DF2 single point on a slab in our DFT code, with a search for lower electronic states, 3 runs (64 to 67 atoms): 61 to 339 s each on 16 vCPUs (AMD EPYC, Intel Xeon).", "r²SCAN+rVV10 single point on a slab in our DFT code, with a search for lower electronic states, 2 runs (64 to 67 atoms): 156 to 376 s each on 16 vCPUs (AMD EPYC, Intel Xeon).", "optB88-vdW single point on a slab in our DFT code, with a search for lower electronic states, 2 runs (64 to 67 atoms): 42 to 51 s each on 16 vCPUs (AMD EPYC).", "RPBE single point on a slab in our DFT code, with a search for lower electronic states, 2 runs (64 to 67 atoms): 42 to 60 s each on 16 vCPUs (AMD EPYC).", "searches for saddles and their ends with a learned potential, and not DFT (67 atoms): 14 s on one shared H100.", "rev-vdW-DF2 force constants of an adsorbate by finite differences in our DFT code (67 atoms): 185 s on 16 vCPUs (AMD EPYC)."]}